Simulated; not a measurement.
{"property": "migration barrier, by several methods", "host": "ZnS", "host_structure": "zinc-blende", "defect": "interstitial Ag", "charge": 1, "unpaired_electrons": 0, "definition": "The highest point of the lowest path that was found on which the guest can travel without end in at least one direction, counted from the defect's lowest form (a form is a relaxed local minimum), at a fixed charge and spin. As for diffusion in equilibrium, the path needn't pass through that form, though a guest that starts there has to get out of it first. The guest may take a host atom's site while that atom stays beside it (within 3.3 Å for the lowest form, unless the path has a lower one, and about 4.7 Å on the way, or 0.3 Å more in the larger cell). It leaves out the energy to form the defect, and any trapping at others. That path is r²SCAN's, for travel in all three dimensions. A rough first look in r²SCAN tried the charges +2, +1 and 0, and set aside +2, for which it had no lowest form that held its carriers. This one was taken as the lowest of the rest over part of the gap. It needn't be the stable one at a given Fermi level.", "in_every_method": "The structures are r²SCAN's, in fixed supercells on the host's r²SCAN lattice, and the other methods' values are at those. A method shares the doubts of those that it builds on. There is no zero-point, thermal or spin–orbit term, and the two functionals have no added dispersion term. The values are for supercells with no spin polarisation, and a state with opposite moments on two parts of the defect can be lower. A charged cell has a uniform background, and no correction, which would nearly cancel in a barrier.", "check_against_measurements": "Only the two functionals were set against measurements of anything like this defect. The search can miss a lower form or path, which no later method would mend, and a measured barrier can include trapping or be along a harder direction.", "methods": [{"method": "r²SCAN", "program": "dft", "how": "Plane-wave PAW DFT, on the host's r²SCAN lattice, with the supercell fixed and all atoms free. Forms were relaxed from many starts and joined by climbing-image elastic bands, in r²SCAN at 420 eV, in 64 sites with 2×2×2 k-points. The search then went on from its low forms and hops in 216 sites with one mean-value k-point. In all it took 45 relaxations and 10 bands in r²SCAN. r²SCAN's barrier is from single points on the deciding structures, at 520 eV with 2×2×2 k-points. Those runs were made earlier, and aren't among the times below.", "known_error": "It missed 10 loosely measured barriers of interstitials, most in nitrides, by 0.43 eV on average (at worst 1.15 too low).", "barrier_eV": 0.27}, {"method": "HSE06", "program": "dft", "how": "r²SCAN's value, plus the change from r²SCAN to HSE06 in self-consistent single points, in 64 sites at 520 eV with 2×2×2 k-points.", "known_error": "With its own structures it did about as well as r²SCAN on those.", "barrier_eV": 0.29}, {"method": "RPA+ on r²SCAN's orbitals", "program": "dft", "how": "r²SCAN's value, plus the change from r²SCAN to exact exchange with random-phase correlation and a local short-range correction, evaluated once on r²SCAN's orbitals. That is for the whole cell of 64 sites at 500 eV, without the cores' correlation, at the one k-point (½, ½, 0).", "known_error": "It wasn't checked on this sort of defect, and was no nearer than r²SCAN to other guests' measured barriers. Another k-point moved its change by up to 0.24 eV in a test with a small gap, and by 0.03 or less in four others.", "barrier_eV": 0.33, "each_run_with_its_scf": ["11.8 minutes on 32 vCPUs, with 18 GiB", "16.4 minutes on 32 vCPUs, with 18 GiB"]}, {"method": "RPA+ on HSE06's orbitals", "program": "dft", "how": "HSE06's value, plus the change from HSE06 to exact exchange with random-phase correlation and a local short-range correction, evaluated once on HSE06's orbitals. That is for the whole cell of 64 sites at 500 eV, without the cores' correlation, at the one k-point (½, ½, 0).", "known_error": "It wasn't checked on this sort of defect, and was no nearer than r²SCAN to other guests' measured barriers. Other k-points moved its change by up to 0.05 eV in five hops in Si and Ge.", "barrier_eV": 0.32, "each_run_with_its_scf": ["21.1 minutes on 32 vCPUs, with 24 GiB", "17.9 minutes on 32 vCPUs, with 24 GiB"]}, {"method": "CCSD(T) embedded in RPA+", "program": "dft", "how": "The value in RPA+ on HSE06's orbitals, plus the change when coupled cluster with singles, doubles and perturbative triples replaces it for a region around the defect, in the same cell and at the same k-point. It keeps about 8 to 11 virtual natural orbitals for each occupied one, with an MP2 correction for more. The rest of the crystal stays in RPA+.", "known_error": "It wasn't checked on this sort of defect, and was no nearer than r²SCAN to other guests' measured barriers. A larger region or more virtual orbitals moved it by up to 0.03 eV in five simple closed-shell hops.", "why_null": "It wasn't run, since a region of whole shells, with all the nearest neighbours of the atoms that change, would have over about 48 occupied orbitals, the limit that was set for these machines' memory.", "barrier_eV": null}], "structures": {"about": "r²SCAN's places in the smaller cell, in Å, of the atoms near the change, at the minimum and then at the saddle, where like atoms are paired by nearness. The saddle needn't lie beside the minimum, so the arrows needn't show a single hop, and an atom's periodic image may be nearer to the guest than the place that is shown.", "unit_cell_ang": [[5.389, 0.0, 0.0], [0.0, 5.389, 0.0], [0.0, 0.0, 5.389]], "supercell_ang": [[0.0, -10.778, 0.0], [-10.778, 0.0, 0.0], [0.0, 0.0, -10.778]], "atoms": ["Ag 0.00 0.00 0.00 → -0.69 0.70 0.70", "S 0.01 0.00 2.73 → 0.07 -0.07 2.86", "S 0.01 2.74 0.00 → 0.07 2.86 -0.07", "S -2.73 0.00 -0.01 → -2.85 -0.07 -0.07", "Zn 1.49 1.47 1.47 → 1.61 1.42 1.43", "Zn -1.48 -1.48 1.47 → -1.43 -1.61 1.42", "Zn -1.47 1.48 -1.48 → -1.41 1.44 -1.61", "Zn 1.47 -1.48 -1.48 → 1.33 -1.33 -1.33", "S 0.00 -2.74 0.00 → 0.00 -2.72 0.00", "S 0.01 0.00 -2.74 → 0.00 0.00 -2.72", "S 2.74 0.00 -0.01 → 2.73 0.00 0.00"]}, "run_times": ["r²SCAN single point, in the DFT code, 2 runs (65 atoms): 17 to 18 s each on 16 vCPUs (AMD EPYC).", "HSE06 single point, in the DFT code, 2 runs (65 atoms): 116 to 123 s each on 16 vCPUs (AMD EPYC).", "RPA+ single point on r²SCAN's orbitals, in the DFT code, 2 runs (65 atoms): 707 to 984 s each on 32 vCPUs (AMD EPYC).", "RPA+ single point on HSE06's orbitals, in the DFT code, 2 runs (65 atoms): 1,074 to 1,270 s each on 32 vCPUs (AMD EPYC)."]}